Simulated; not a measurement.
{"formula": "Sr4GaSn", "space_group": "C2/c", "property": "relaxed structure and formation energy", "method": {"name": "r²SCAN", "program": "dft", "known_error": "On alloys and other crystals with few anions or none in our tests, it missed measured formation enthalpies by 0.05 eV per atom and volumes by 1.5% on average. Its competing phases and elements may have used any of our builds. Put on one zero, their energies agreed within 0.13 meV per atom in nine of ten, but about one magnetic run in fifty ended in another state."}, "notes": ["A learned potential took the relaxation's first steps, and DFT finished it. No distortion of lower symmetry was looked for, except any that an order of spins or orbitals brings, so the crystal may be unstable against one.", "The values with spin–orbit coupling rest on a further run, with no atom moved. All the others leave it out.", "The hull is built from a list of measured and predicted phases of these elements, in the same method. Most of those were relaxed by a learned potential and then loosely by DFT, which in a few left the potential's cell as it was.", "The states at the Fermi level are averaged over about 0.1 eV.", "A label such as Sr1 counts that element's sites, in the structure's order.", "The formation energy is relative to fcc Sr (ferromagnetic in r²SCAN, unlike the real metal; the moments lower that metal by about 8 meV per Sr atom), α-Ga and grey Sn.", "Our list of phases has no other structure of this formula, so none was compared.", "r²SCAN puts grey tin, the reference for Sn, about 0.1 eV per atom too far below white tin, the metal (against the real difference in Mehl et al., arXiv:2010.07168). So a metal's formation energy can be about 0.1 eV too high for each Sn atom, as our fit to measured intermetallics also finds, with a wide scatter. That changes its energy above the hull only where elemental Sn is a competing phase."], "values": {"formation_energy_eV_per_atom": -0.481, "energy_above_hull_meV_per_atom": 67, "cohesive_energy_eV_per_atom": 2.69, "band_gap_eV": 0.0, "states_at_fermi_level_per_eV_per_atom": 0.33, "unenhanced_sommerfeld_coefficient_mJ_per_K2_per_mol_of_atoms": 0.78, "density_g_per_cm3": 3.68, "volume_Å3_per_atom": 40.5, "magnetic_order": "none", "formation_energy_with_spin_orbit_eV_per_atom": -0.482, "band_gap_with_spin_orbit_eV": 0.0, "states_at_fermi_level_with_spin_orbit_per_eV_per_atom": 0.33, "dimensions_of_bonding": 3, "is_polar": false, "nearest_neighbours_Å": {"Sr–Ga": 3.28, "Sr–Sn": 3.45}, "neighbours": {"Sr1": "2 Ga at 3.28 and 3.42 Å, 2 Sn at 3.48 and 3.51 Å and 8 Sr at 3.77 to 4.44 Å", "Sr2": "2 Ga at 3.30 and 3.33 Å, 2 Sn at 3.45 and 3.57 Å and 9 Sr at 3.77 to 4.44 Å", "Ga": "8 Sr at 3.28 to 3.42 Å", "Sn": "8 Sr at 3.45 to 3.57 Å"}, "shortest_distances_of_other_pairs_Å": {"Ga–Ga": 3.64}, "lowest_mixture_of_other_formulas": [{"formula": "Sr2Sn", "space_group": "Pnma", "share_of_atoms": 0.5, "formation_energy_eV_per_atom": -0.753, "structure_is_from": "the Materials Project"}, {"formula": "Sr8Ga7", "space_group": "P2_13", "share_of_atoms": 0.357, "formation_energy_eV_per_atom": -0.481, "structure_is_from": "the Materials Project"}, {"formula": "Sr", "share_of_atoms": 0.143}], "energy_above_that_mixture_meV_per_atom": 67}, "structure": {"cell": {"a": 10.466, "b": 15.04, "c": 7.245, "beta": 121.54}, "sites": [["Sr", "8f", 0.1222, 0.1726, 0.0796], ["Sr", "8f", 0.2029, 0.4448, 0.2696], ["Ga", "4e", 0, 0.0105, 0.25], ["Sn", "4e", 0, 0.6394, 0.25]], "relaxed_in": "r²SCAN", "before_relaxation": {"source": "a calculated one from the Alexandria database", "space_group": "C2/c", "cell": {"a": 10.475, "b": 15.051, "c": 7.28, "beta": 121.61}, "sites": [["Sr", "8f", 0.122, 0.1731, 0.0807], ["Sr", "8f", 0.2027, 0.4434, 0.2715], ["Ga", "4e", 0, 0.0092, 0.25], ["Sn", "4e", 0, 0.6391, 0.25]]}}, "notes_on_the_results": {"notes": ["No lower state came from starting with parallel or opposed spins. The relaxation ended with a net 0.30 μB in its cell of 12 atoms, which counts as only a trace, so the final run had no spin."]}, "run_times": {"relaxation_and_ground_state": ["The learned potential PET-MAD, first guess at the structure, which DFT may not use (12 atoms): 16 s on 4 vCPUs (AMD EPYC).", "r²SCAN single point, 5 runs (12 atoms): from 16 s (75 k-points, light settings) to 27 s (24 k-points, spin-polarised) on 4 vCPUs (AMD EPYC), summing to 93 s.", "r²SCAN single point, 7 runs (spin-polarised, light settings): from 8 s (12 atoms, 75 k-points) to 69 s (24 atoms, 48 k-points) on 16 vCPUs, summing to 4.3 min.", "r²SCAN relaxation, 2 runs (12 atoms): 24 s (192 k-points, 4 steps) and 61 s (90 k-points, spin-polarised, 6 steps) on 16 vCPUs (AMD EPYC).", "r²SCAN single point with band energies (12 atoms, 90 k-points, bands at 164 k-points): 23 s on 16 vCPUs (AMD EPYC).", "r²SCAN single point with density of states (12 atoms, 45 k-points, 360-point k-mesh for the density of states): 14 s on 16 vCPUs (AMD EPYC).", "r²SCAN+SOC single point with density of states (12 atoms, 45 k-points, 360-point k-mesh for the density of states): 3.3 min on 16 vCPUs (AMD EPYC).", "Together these used 2.7 vCPU-hours."]}}